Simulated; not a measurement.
{"formula": "Sc6AlBi2", "space_group": "P-62m", "property": "electric field gradients and quadrupole couplings", "method": {"name": "r²SCAN", "program": "dft", "known_error": "In our tests on 74 crystals, none a known magnet or with a U, 83 quadrupole couplings lay typically 10% from the measured ones, but small ones can be far off, and in four salts with nearly degenerate d orbitals Fe's Mössbauer splittings were mostly 1.6 to 3 times too large."}, "notes": ["The gradients are for atoms at rest. Vzz is the tensor's principal value of largest size. A coupling is the size of eQVzz/h, for the isotope's tabulated quadrupole moment Q (Stone, IAEA, INDC(NDS)-0833, 2021, and for Bi arXiv:2503.19488). A site's number counts its element's sites in the structure's order. The gradients are calculated with harder PAW data than usual, which can change the gradients at elements other than Bi by about a tenth.", "Spin–orbit coupling is left out, which can move the gradients at and beside Bi. In our tests it moved some heavy elements' by next to nothing, and Bi's in Bi₂Se₃ by over half.", "The gradients are those of the magnetic state, whose order, uneven filling of the orbitals or slight distortion can give a site a gradient or an asymmetry that the structure's symmetry forbids. Where it makes a site's atoms differ, the largest is given. An NQR line leaves out the hyperfine field of that order, which would split it.", "The remaining notes are on the crystal's structure and ground state.", "r²SCAN can give a metal moments that are too large, or that the real one lacks, and can choose the wrong order."], "caution": "Some of these results are doubtful; see the notes after them.", "structure": {"cell": {"a": 7.686, "c": 4.253}, "sites": [["Sc", "3f", 0.3996, 0, 0], ["Sc", "3g", 0.7621, 0, 0.5], ["Al", "1a", 0, 0, 0], ["Bi", "2d", "1/3", "2/3", 0.5]], "relaxed_in": "r²SCAN", "starting_structure": "a calculated one from the Alexandria database"}, "values": {"sites": {"Sc1": {"Vzz_1e21_V_per_m2": -2.66, "asymmetry": 0.43, "isotope": "45Sc", "quadrupole_coupling_size_MHz": 14.1, "highest_NQR_line_MHz": 2.97}, "Sc2": {"Vzz_1e21_V_per_m2": 1.83, "asymmetry": 0.54, "isotope": "45Sc", "quadrupole_coupling_size_MHz": 9.74, "highest_NQR_line_MHz": 2.02}, "Al": {"Vzz_1e21_V_per_m2": -2.54, "asymmetry": 0.0, "isotope": "27Al", "quadrupole_coupling_size_MHz": 9.01, "highest_NQR_line_MHz": 2.7}, "Bi": {"Vzz_1e21_V_per_m2": 6.1, "asymmetry": 0.0, "Vzz_axis": "along c", "isotope": "209Bi", "quadrupole_coupling_size_MHz": 62.2, "highest_NQR_line_MHz": 10.4}}}, "ground_state": {"method": "r²SCAN", "program": "dft", "energy_above_hull_meV_per_atom": 16, "magnetic_order": "ferromagnetic"}, "notes_on_the_results": {"notes": ["By Löwdin's projections, Bi's p orbital along the axis of Vzz holds 1.37 electrons, and the two across it 1.38 each on average. These counts move charge from anions to cations, so they compare only between sites with like neighbours, and to about 0.03 electron. In our tests an imbalance of under 0.2 electron followed the gradient poorly.", "At Sc1, Sc2 and Al, a coarser mesh of k-points may change the gradient by up to a quarter, or by 0.04 × 10²¹ V/m² where it is small."]}, "run_times": {"this_property": ["r²SCAN single point with electric field gradients, 2 runs (9 atoms, spin-polarised, 800 eV cutoff): 2.2 min (1,215 k-points) and 3.6 min (2,299 k-points) on 16 vCPUs (AMD EPYC).", "r²SCAN single point (9 atoms, 576 k-points, spin-polarised): 2.2 min on 4 vCPUs (AMD EPYC).", "Together these used 1.7 vCPU-hours."]}}